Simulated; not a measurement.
{"material": "amorphous Sn₇₅Ga₁₃Zn₁₂ oxide", "nominal_atomic_percent": {"Ga": 4.62, "O": 64.48, "Sn": 26.64, "Zn": 4.26}, "how_its_cells_were_made": "The learned potential PET-MAD-S 1.6 cooled 6 melts of about 100 atoms (starting temperature 3100 to 3600 K) at 68 to 220 K/ps, with its pressure corrected to DFT's, to 45% of their starting temperature, and then to 300 K in a few ps. VASP, in r²SCAN+rVV10 without spin, then relaxed each glass's atoms and volume at 0 K. Springs kept the hot anions from pairing. So fast a quench leaves more disorder than a real glass has, and the composition may really crystallise or unmix.", "cell": "Number 3 of 6. One cell's values scatter about the glass's.", "atoms_in_the_cell": {"Ga": 4, "O": 65, "Sn": 27, "Zn": 5}, "structure": {"method": "A learned potential's quench, last relaxed in r²SCAN+rVV10 by our DFT code.", "cubic_cell_side_angstrom": 10.854, "positions_angstrom": {"Ga": [[7.67, 8.45, 2.77], [5.89, 0.08, 0.7], [1.31, 3.7, 8.09], [0.37, 9.63, 9.37]], "O": [[4.66, 7.25, 9.67], [4.62, 0.17, 2.05], [9.76, 5.97, 10.52], [9.56, 0.74, 2.39], [0.18, 9.99, 4.15], [9.12, 3.17, 6.65], [0.84, 8.03, 8.12], [6.14, 4.28, 3.14], [6.38, 1.68, 3.92], [9.09, 2.63, 10.82], [7.96, 5.26, 5.31], [2.18, 9.37, 9.79], [0.17, 5.12, 4.2], [8.74, 6.2, 7.59], [1.28, 2.48, 3.7], [6.32, 9.03, 0.8], [0.8, 3.28, 0.87], [7.58, 0.1, 10.72], [10.58, 10.69, 10.85], [0.75, 4.29, 6.48], [3.66, 0.87, 7.66], [8.95, 7.54, 3.79], [3.67, 2.96, 0.43], [7.24, 7.03, 10.36], [4.55, 9.12, 4.6], [9.69, 8.52, 9.51], [2.02, 1.12, 10.58], [3.14, 4.25, 5.58], [0.79, 5.93, 1.85], [3.07, 3.43, 8.5], [7.22, 10.06, 3.56], [5.9, 5.55, 7.76], [2.13, 6.64, 10.57], [1.26, 8.93, 1.52], [2.52, 7.06, 3.98], [2.03, 9.9, 5.87], [0.68, 5.13, 8.99], [9.2, 8.84, 6.56], [9.04, 2.89, 3.9], [5.85, 10.85, 6.23], [8.18, 0.81, 8.22], [4.42, 0.04, 10.39], [0.01, 10.52, 7.75], [3.89, 3.14, 2.98], [8.55, 5.24, 1.9], [8.68, 0.43, 5.72], [6.39, 2.05, 0.81], [0.22, 2.27, 8.67], [6.95, 9.14, 8.65], [0.39, 1.56, 5.8], [2.74, 6.26, 7.3], [3.78, 8.49, 1.4], [3.63, 0.75, 4.87], [5.92, 3.37, 6.25], [6.85, 8.07, 6.27], [1.95, 0.49, 2.27], [4.16, 8.53, 7.58], [0.1, 7.15, 5.77], [4.07, 6.09, 2.0], [5.67, 2.12, 8.97], [6.24, 7.32, 2.67], [5.12, 5.98, 5.12], [6.01, 5.04, 0.4], [8.98, 8.77, 1.47], [7.73, 3.95, 9.13]], "Sn": [[0.28, 9.09, 6.21], [5.42, 7.13, 0.72], [4.86, 4.05, 4.62], [2.75, 7.55, 8.9], [7.47, 1.95, 9.86], [9.85, 1.38, 7.25], [5.91, 7.51, 8.05], [2.28, 7.13, 1.7], [7.57, 10.01, 6.91], [5.28, 3.54, 1.5], [8.67, 7.08, 5.71], [3.9, 10.14, 6.46], [8.01, 5.14, 10.84], [1.63, 0.59, 4.43], [10.53, 9.95, 2.06], [8.27, 1.04, 3.84], [1.71, 5.83, 5.47], [0.01, 1.81, 10.63], [3.71, 1.77, 9.51], [10.66, 3.35, 4.95], [2.3, 2.51, 1.93], [2.88, 10.2, 0.72], [5.31, 0.02, 3.89], [10.28, 6.67, 8.75], [7.55, 4.42, 7.13], [7.99, 8.97, 10.47], [4.56, 7.26, 3.81]], "Zn": [[10.04, 6.14, 2.79], [7.96, 4.46, 3.52], [0.71, 5.14, 0.1], [5.39, 1.75, 7.08], [4.08, 4.79, 7.4]]}}, "density": {"method": "The volume that VASP's r²SCAN+rVV10 gave after the learned potential's quench.", "known_error": "It was 4% from the measured density (root mean square) in 45 oxide glasses and dense films.", "g_per_cm3": 6.3}, "thermal_conductivity": {"method": "Calculated by the harmonic theory of Allen and Feldman, in r²SCAN+rVV10 without spin, by our plane-wave PAW DFT code. That relaxed the cell's atoms again at its volume, to 0.003 eV/Å, and found its force constants by perturbation theory, at 500 eV and Γ. They were interpolated to 4×4×4 wavevectors, with the long-ranged forces of the Born charges. A mode's diffusivity sums its couplings to the others by the heat flux, and we gave that sum's delta function a Gaussian's standard deviation of 1 meV, which is four spacings of the lower half of the modes. The modes have Bose–Einstein statistics, and the structure is frozen at every temperature. Anharmonicity, the long free paths of sound waves, any electrons' heat and a film's interfaces are left out.", "known_error": "It usually reads low, and it failed its check on films. For about 55 bulk oxide glasses at room temperature, it gave a median 0.8 of the measured value, and 0.65 to 1.1 for eight in ten. About a quarter of those were measured as diffusivities, which we multiplied by our own heat capacities. For 19 oxide and nitride films the median was 0.8 too, but that range was 0.5 to 1.6, and it predicted the changes between one laboratory's films no better than assuming none. In–Zn and In–Ga–Zn oxides read 0.45 to 0.75, and no oxide of Hf or Zr could be checked. Other temperatures are nearly unchecked, and the cold values can be much lower still, as Si₃N₄'s was at 100 K.", "at_300_k_w_per_m_k": 0.806, "along_x_y_and_z_at_300_k_w_per_m_k": [0.861, 0.777, 0.78], "by_temperature_w_per_m_k": {"100 K": 0.447, "150 K": 0.592, "200 K": 0.69, "250 K": 0.758, "300 K": 0.806, "400 K": 0.866, "500 K": 0.898, "600 K": 0.918}}, "dielectric_response": {"method": "Perturbation theory in r²SCAN+rVV10 by our DFT code, on a shifted 2×2×2 mesh, with the ions' part from the harmonic modes at Γ. One soft mode can dominate that part in a cell.", "known_error": "These weren't themselves checked against measurements. In 356 oxide cells both constants were a median 2% above those of a method in VASP, whose static constant erred by about 25% against measured oxides. That one was 1.6 to 1.8 times too high for five of nine films with much La or Zr, and only 0.4 to 0.6 of the four highest measured constants, those of Nb₂O₅, SrTa₂O₆, LaLuO₃ and a bismuth borate.", "electronic_dielectric_constant": 4.24, "static_dielectric_constant": 13.3, "mean_born_charges_e": {"Ga": 3.01, "O": -2.06, "Sn": 4.1, "Zn": 2.23}}, "notes_on_the_results": {"remarks": ["1 of the 6 melts showed Bragg peaks at first, and ended amorphous only when cooled again, faster."]}, "run_times": ["r²SCAN+rVV10 relaxation, perturbation theory with a field and Allen–Feldman sums in our DFT code (101 atoms): 720 s on 16 vCPUs (AMD EPYC)."]}